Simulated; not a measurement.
{"material": "amorphous Be₀.₆P₀.₄O₁.₆ on SiGe₃", "family": "amorphous insulators on silicon, germanium and other cubic channels", "design": {"channel": "SiGe3", "host": "Be", "guest": "P", "share": 0.4, "nitrogen": 0}, "what": "one periodic stack of amorphous Be₀.₆P₀.₄O₁.₆ and SiGe₃(001), with two interfaces", "formula": "Be33Ge64O104P22Si24", "method": "A stack is periodic, with two abrupt interfaces on SiGe₃(001), and has no native oxide, interlayer, hydrogen or fixed charge. The insulator has just enough extra anions to take the electrons of the faces' cut bonds. The channel is an unstrained, ordered cell of eight atoms, and not a random alloy. The insulator was melted and quenched between the faces by the learned potential PET-MAD, with every mass set to 25 u, under restraints that keep the channel whole, its back bonds free of anions, the anions apart and the film unpolarised. Then r²SCAN relaxed it for up to about eight steps at one k-point, with the channel's inner planes held, and lined up the two sides by the potentials at their atoms. The insulator's edges are medians over 6 cells of the glass alone, which PET-MAD quenched and r²SCAN relaxed. They are from PBE0 with 1/ε∞ of exact exchange, in one snapshot of PET-MAD's zero-point and 300 K vibrations. The channel's edges are HSE06's at r²SCAN's lattice, with the valence edge raised as spin–orbit coupling raises r²SCAN's. The code is our DFT code, but for the channel's lattice and spin–orbit shift and the glass's ε∞, which are VASP's.", "check_against_measurements": {"summary": "This method failed its check, against internal photoemission from one group on 12 channels and photoemission from seven groups on silicon. Between channels, a change in the insulator's conduction edge over the channel's valence edge was 0.68 eV off (root mean square), where 0.5 was allowed and predicting no change gives 0.70. A change of insulator was 0.69 eV off for electrons, against 0.64, and 0.87 for holes, against 0.92. Without silica, both were about twice as far off as predicting no change. Against internal photoemission, the conduction edges of insulators other than silica lay 0.5 eV too low on silicon, on average, and 0.5 eV too high on germanium. Barriers for holes were 0.7 eV too high on average, and Al₂O₃'s and HfO₂'s on silicon 0.9 to 2.3 eV too high. Nine of the alloy channels weren't compared, SiGe among them. The channel's gap, which the barrier for electrons subtracts, is unchecked, as are the density, the permittivity and the bonds.", "properties": {}}, "caveats": ["The potential feels no long-range field, and it sets where the ions near the interface end up, and so the interface's dipole. Melting eight pairs again in r²SCAN moved their mean barriers by up to 0.7 eV, and the standard errors leave that out.", "A stack has a gap if r²SCAN gives it over 0.3 eV at its one k-point. The others are averaged in, and the mean is unsound if they are the majority.", "By our own rule, a cell is partly crystallised if its cations' strongest Bragg peak is over half a perfect crystal's. Glassy ones have 0.15 to 0.4 of it, and some lie between.", "The hybrid's gaps of these glasses can miss those of real films by about 2 eV either way. Silica's is 9.9 eV against a measured 8.9 (Afanas'ev and Stesmans, 2000)."], "this_stack": {"electron_barrier_ev": 4.834, "hole_barrier_ev": 3.839, "r2scan_gap_at_one_k_point_ev": 0.773}, "mean_of_all_stacks": {"electron_barrier_ev": 4.428, "hole_barrier_ev": 4.246, "percent_with_a_gap": 80.0}, "partly_crystallised": false, "strongest_bragg_peak_of_the_cations": 0.166, "mean_atom_of_the_channel_faces": {"bonds_to_insulator_anions": 2.0, "bonds_to_insulator_cations": 0.062, "bonds_along_the_face": 0.0, "share_with_under_four_bonds": 0.062}, "largest_force_left_ev_angstrom": 0.309, "quench_ps": 13.8, "structure_from_learned_potential": {"lattice_angstrom": [[11.229, 0.0, 0.0], [0.0, 11.229, 0.0], [0.0, 0.0, 33.686]], "sites_fractional": [["Ge", 0.0029, 0.0123, 0.412], ["Ge", 0.2911, 0.2967, 0.414], ["Ge", 0.0258, 0.4965, 0.42], ["Ge", 0.2325, 0.7319, 0.4162], ["Ge", 0.522, 0.0055, 0.4112], ["Ge", 0.7291, 0.2154, 0.4149], ["Ge", 0.5009, 0.4986, 0.4051], ["Ge", 0.7033, 0.7063, 0.4142], ["Ge", 0.371, 0.123, 0.3766], ["Ge", 0.3685, 0.6292, 0.3707], ["Ge", 0.8686, 0.1212, 0.3695], ["Ge", 0.8725, 0.6084, 0.38], ["Si", 0.1329, 0.3758, 0.3724], ["Si", 0.1203, 0.8679, 0.3754], ["Si", 0.6319, 0.365, 0.3731], ["Si", 0.6289, 0.867, 0.3713], ["Si", 0.2443, 0.9958, 0.3355], ["Si", 0.2475, 0.5003, 0.3317], ["Si", 0.7481, 0.9928, 0.3315], ["Si", 0.7511, 0.4938, 0.3344], ["Ge", 0.0024, 0.2519, 0.3332], ["Ge", 0.9927, 0.7449, 0.3356], ["Ge", 0.4991, 0.2463, 0.3336], ["Ge", 0.4987, 0.7515, 0.3316], ["Ge", 0.1264, 0.1236, 0.2917], ["Ge", 0.3736, 0.3764, 0.2917], ["Ge", 0.1264, 0.6236, 0.2917], ["Ge", 0.3736, 0.8764, 0.2917], ["Ge", 0.6264, 0.1236, 0.2917], ["Ge", 0.8736, 0.3764, 0.2917], ["Ge", 0.6264, 0.6236, 0.2917], ["Ge", 0.8736, 0.8764, 0.2917], ["Ge", 0.0014, 0.9986, 0.2491], ["Ge", 0.2486, 0.2514, 0.2491], ["Ge", 0.0014, 0.4986, 0.2491], ["Ge", 0.2486, 0.7514, 0.2491], ["Ge", 0.5014, 0.9986, 0.2491], ["Ge", 0.7486, 0.2514, 0.2491], ["Ge", 0.5014, 0.4986, 0.2491], ["Ge", 0.7486, 0.7514, 0.2491], ["Ge", 0.3736, 0.1236, 0.2074], ["Ge", 0.3736, 0.6236, 0.2074], ["Ge", 0.8736, 0.1236, 0.2074], ["Ge", 0.8736, 0.6236, 0.2074], ["Si", 0.1264, 0.3764, 0.2074], ["Si", 0.1264, 0.8764, 0.2074], ["Si", 0.6264, 0.3764, 0.2074], ["Si", 0.6264, 0.8764, 0.2074], ["Si", 0.2486, 0.9986, 0.1667], ["Si", 0.2486, 0.4986, 0.1667], ["Si", 0.7486, 0.9986, 0.1667], ["Si", 0.7486, 0.4986, 0.1667], ["Ge", 0.0014, 0.2514, 0.1667], ["Ge", 0.0014, 0.7514, 0.1667], ["Ge", 0.5014, 0.2514, 0.1667], ["Ge", 0.5014, 0.7514, 0.1667], ["Ge", 0.1264, 0.1236, 0.125], ["Ge", 0.3736, 0.3764, 0.125], ["Ge", 0.1264, 0.6236, 0.125], ["Ge", 0.3736, 0.8764, 0.125], ["Ge", 0.6264, 0.1236, 0.125], ["Ge", 0.8736, 0.3764, 0.125], ["Ge", 0.6264, 0.6236, 0.125], ["Ge", 0.8736, 0.8764, 0.125], ["Ge", 0.9987, 0.0015, 0.0815], ["Ge", 0.2475, 0.2539, 0.0793], ["Ge", 0.003, 0.4973, 0.084], ["Ge", 0.2503, 0.7535, 0.0835], ["Ge", 0.49, 0.0071, 0.0814], ["Ge", 0.7504, 0.2543, 0.0783], ["Ge", 0.5034, 0.4964, 0.0804], ["Ge", 0.7442, 0.7557, 0.0825], ["Ge", 0.3501, 0.1135, 0.0335], ["Ge", 0.3696, 0.6214, 0.0399], ["Ge", 0.8678, 0.115, 0.0337], ["Ge", 0.8793, 0.6277, 0.0464], ["Si", 0.1274, 0.3899, 0.0383], ["Si", 0.1472, 0.8979, 0.0449], ["Si", 0.6401, 0.3966, 0.0359], ["Si", 0.6166, 0.8838, 0.0417], ["Si", 0.2745, 0.9845, 0.9746], ["Si", 0.2167, 0.5446, 0.9976], ["Si", 0.711, 0.005, 0.9943], ["Si", 0.7585, 0.5507, 0.9957], ["Ge", 0.0086, 0.2541, 0.9997], ["Ge", 0.0219, 0.7557, 0.0137], ["Ge", 0.5277, 0.2308, 0.0062], ["Ge", 0.4693, 0.779, 0.9999], ["O", 0.6777, 0.6388, 0.8295], ["O", 0.5609, 0.1594, 0.5711], ["O", 0.6069, 0.8934, 0.5045], ["P", 0.9643, 0.2229, 0.7204], ["O", 0.6231, 0.1076, 0.4324], ["O", 0.5928, 0.9764, 0.8931], ["O", 0.5035, 0.3738, 0.554], ["Be", 0.7969, 0.4052, 0.734], ["O", 0.0274, 0.8574, 0.9006], ["P", 0.8668, 0.2118, 0.8825], ["O", 0.7932, 0.7268, 0.5954], ["O", 0.221, 0.2762, 0.4619], ["O", 0.8529, 0.7453, 0.785], ["P", 0.9712, 0.7147, 0.8032], ["P", 0.4953, 0.2228, 0.7256], ["Be", 0.7827, 0.4381, 0.9219], ["O", 0.6523, 0.8359, 0.7772], ["O", 0.8036, 0.0977, 0.8934], ["Be", 0.4161, 0.8264, 0.8161], ["O", 0.4351, 0.7508, 0.5038], ["O", 0.5961, 0.4311, 0.8391], ["Be", 0.1945, 0.8004, 0.8086], ["O", 0.0575, 0.6368, 0.9083], ["Be", 0.486, 0.9825, 0.8638], ["P", 0.6752, 0.6808, 0.5749], ["P", 0.4056, 0.4822, 0.9378], ["O", 0.0004, 0.2002, 0.8808], ["P", 0.3747, 0.9884, 0.7105], ["P", 0.8477, 0.3524, 0.8117], ["O", 0.0843, 0.9392, 0.5633], ["O", 0.2565, 0.7845, 0.4623], ["O", 0.8152, 0.4598, 0.9646], ["O", 0.478, 0.468, 0.974], ["O", 0.5196, 0.5159, 0.7568], ["Be", 0.1549, 0.5349, 0.4787], ["O", 0.0741, 0.1937, 0.7461], ["O", 0.7063, 0.5252, 0.8956], ["P", 0.2751, 0.3528, 0.6096], ["P", 0.4661, 0.2444, 0.5621], ["Be", 0.2993, 0.8708, 0.6367], ["O", 0.45, 0.7792, 0.8664], ["O", 0.2906, 0.8907, 0.8133], ["Be", 0.3381, 0.089, 0.5161], ["P", 0.9713, 0.7339, 0.8952], ["O", 0.2703, 0.5207, 0.9501], ["O", 0.3825, 0.3017, 0.8386], ["O", 0.7152, 0.5052, 0.7195], ["O", 0.1207, 0.1148, 0.4275], ["P", 0.7217, 0.8191, 0.5032], ["P", 0.0611, 0.9562, 0.6105], ["O", 0.3686, 0.2516, 0.5982], ["O", 0.7165, 0.9095, 0.9563], ["O", 0.7367, 0.9603, 0.8328], ["Be", 0.1895, 0.1205, 0.7576], ["O", 0.9477, 0.7083, 0.8496], ["P", 0.1449, 0.1643, 0.4713], ["O", 0.7668, 0.3476, 0.7766], ["O", 0.8576, 0.1442, 0.7327], ["O", 0.9384, 0.8808, 0.6145], ["Be", 0.432, 0.7094, 0.5892], ["O", 0.2163, 0.074, 0.4941], ["O", 0.2553, 0.5696, 0.5061], ["Be", 0.3557, 0.2227, 0.8019], ["P", 0.257, 0.5456, 0.8304], ["O", 0.5167, 0.9521, 0.8184], ["O", 0.1545, 0.8965, 0.6338], ["O", 0.4666, 0.9041, 0.4487], ["Be", 0.9067, 0.1593, 0.472], ["O", 0.0387, 0.0855, 0.6141], ["P", 0.6903, 0.5205, 0.8511], ["Be", 0.0749, 0.1986, 0.6411], ["Be", 0.4613, 0.5989, 0.7867], ["O", 0.3939, 0.5273, 0.8214], ["O", 0.5741, 0.7581, 0.5862], ["O", 0.0272, 0.1951, 0.4904], ["O", 0.9961, 0.7332, 0.5628], ["O", 0.4472, 0.2346, 0.7676], ["O", 0.4996, 0.7952, 0.9383], ["O", 0.2342, 0.5217, 0.8743], ["O", 0.2549, 0.1301, 0.7989], ["O", 0.2599, 0.0389, 0.728], ["O", 0.4539, 0.7304, 0.7856], ["Be", 0.1047, 0.2193, 0.9108], ["O", 0.9738, 0.6581, 0.6347], ["Be", 0.0378, 0.8943, 0.9451], ["O", 0.0666, 0.2435, 0.9537], ["O", 0.753, 0.7782, 0.4608], ["O", 0.6561, 0.5493, 0.5768], ["O", 0.4321, 0.3071, 0.6979], ["O", 0.3359, 0.4311, 0.6403], ["O", 0.9425, 0.8284, 0.9734], ["Be", 0.4638, 0.408, 0.8326], ["O", 0.284, 0.7311, 0.915], ["O", 0.8476, 0.7287, 0.9132], ["O", 0.407, 0.9716, 0.5179], ["Be", 0.3123, 0.0994, 0.9021], ["O", 0.192, 0.4565, 0.8042], ["O", 0.9792, 0.3611, 0.8051], ["O", 0.6596, 0.0587, 0.7714], ["O", 0.6246, 0.1181, 0.9832], ["O", 0.7226, 0.6799, 0.9784], ["O", 0.5223, 0.5183, 0.6817], ["O", 0.9186, 0.0158, 0.4582], ["O", 0.2339, 0.2129, 0.8964], ["P", 0.0891, 0.8177, 0.5397], ["O", 0.3364, 0.8631, 0.9911], ["Be", 0.3229, 0.303, 0.8798], ["O", 0.8162, 0.4671, 0.8366], ["O", 0.2096, 0.7678, 0.5378], ["P", 0.5885, 0.5588, 0.7193], ["Be", 0.5212, 0.7859, 0.7483], ["P", 0.9304, 0.741, 0.6055], ["Be", 0.2939, 0.0235, 0.8249], ["Be", 0.6014, 0.8985, 0.929], ["O", 0.4013, 0.3992, 0.4307], ["O", 0.4695, 0.0946, 0.7081], ["Be", 0.7246, 0.149, 0.7434], ["O", 0.1168, 0.6442, 0.9889], ["O", 0.9216, 0.3546, 0.722], ["O", 0.3841, 0.2087, 0.5265], ["O", 0.3656, 0.0436, 0.8648], ["O", 0.3474, 0.7867, 0.6086], ["P", 0.416, 0.7299, 0.9061], ["O", 0.063, 0.8106, 0.7953], ["Be", 0.0587, 0.4683, 0.7963], ["O", 0.149, 0.6, 0.4302], ["O", 0.0072, 0.5917, 0.7891], ["O", 0.8233, 0.3164, 0.9062], ["O", 0.7092, 0.7036, 0.5281], ["Be", 0.2911, 0.7096, 0.5012], ["O", 0.401, 0.3783, 0.91], ["O", 0.8219, 0.2385, 0.8374], ["O", 0.631, 0.2328, 0.7229], ["O", 0.0373, 0.464, 0.4702], ["O", 0.5959, 0.603, 0.4321], ["Be", 0.5224, 0.4987, 0.5683], ["O", 0.3518, 0.0509, 0.9422], ["O", 0.0349, 0.844, 0.4993], ["Be", 0.9282, 0.9229, 0.4918], ["O", 0.8174, 0.245, 0.4557], ["Be", 0.7246, 0.7314, 0.7977], ["O", 0.5912, 0.6949, 0.7202], ["Be", 0.3045, 0.5265, 0.5488], ["Be", 0.7148, 0.0104, 0.8747], ["P", 0.4663, 0.8769, 0.4944], ["O", 0.1665, 0.2866, 0.6251], ["Be", 0.8083, 0.7756, 0.9564], ["O", 0.4187, 0.5865, 0.5672], ["Be", 0.1951, 0.6162, 0.9078], ["O", 0.4381, 0.8926, 0.7337], ["O", 0.1385, 0.9695, 0.9614], ["P", 0.6445, 0.9561, 0.7995], ["O", 0.9981, 0.1983, 0.6772], ["O", 0.4536, 0.5926, 0.911], ["Be", 0.4298, 0.4214, 0.6738], ["O", 0.2272, 0.6725, 0.8209], ["O", 0.3545, 0.9522, 0.668], ["O", 0.2434, 0.4239, 0.5723], ["O", 0.8187, 0.8989, 0.5183]]}, "structure_after_r2scan": {"lattice_angstrom": [[11.229, 0.0, 0.0], [0.0, 11.229, 0.0], [0.0, 0.0, 33.686]], "sites_fractional": [["Ge", 0.0055, 0.0165, 0.4128], ["Ge", 0.2944, 0.3033, 0.4147], ["Ge", 0.0277, 0.5013, 0.4213], ["Ge", 0.2358, 0.7325, 0.4164], ["Ge", 0.5265, 0.0076, 0.4128], ["Ge", 0.7314, 0.2185, 0.4162], ["Ge", 0.5034, 0.502, 0.4062], ["Ge", 0.7028, 0.7101, 0.4149], ["Ge", 0.3733, 0.1255, 0.3789], ["Ge", 0.3713, 0.6308, 0.371], ["Ge", 0.8701, 0.1239, 0.3703], ["Ge", 0.8725, 0.6111, 0.3812], ["Si", 0.1337, 0.3806, 0.3735], ["Si", 0.122, 0.8694, 0.3769], ["Si", 0.633, 0.3671, 0.3743], ["Si", 0.6291, 0.8695, 0.3717], ["Si", 0.2462, 0.9987, 0.3361], ["Si", 0.249, 0.5025, 0.3316], ["Si", 0.7504, 0.9944, 0.3316], ["Si", 0.7521, 0.4946, 0.3346], ["Ge", 0.005, 0.2539, 0.3332], ["Ge", 0.9943, 0.7467, 0.336], ["Ge", 0.5007, 0.2475, 0.3341], ["Ge", 0.5005, 0.7529, 0.3312], ["Ge", 0.1264, 0.1236, 0.2917], ["Ge", 0.3736, 0.3764, 0.2917], ["Ge", 0.1264, 0.6236, 0.2917], ["Ge", 0.3736, 0.8764, 0.2917], ["Ge", 0.6264, 0.1236, 0.2917], ["Ge", 0.8736, 0.3764, 0.2917], ["Ge", 0.6264, 0.6236, 0.2917], ["Ge", 0.8736, 0.8764, 0.2917], ["Ge", 0.0014, 0.9986, 0.2491], ["Ge", 0.2486, 0.2514, 0.2491], ["Ge", 0.0014, 0.4986, 0.2491], ["Ge", 0.2486, 0.7514, 0.2491], ["Ge", 0.5014, 0.9986, 0.2491], ["Ge", 0.7486, 0.2514, 0.2491], ["Ge", 0.5014, 0.4986, 0.2491], ["Ge", 0.7486, 0.7514, 0.2491], ["Ge", 0.3736, 0.1236, 0.2074], ["Ge", 0.3736, 0.6236, 0.2074], ["Ge", 0.8736, 0.1236, 0.2074], ["Ge", 0.8736, 0.6236, 0.2074], ["Si", 0.1264, 0.3764, 0.2074], ["Si", 0.1264, 0.8764, 0.2074], ["Si", 0.6264, 0.3764, 0.2074], ["Si", 0.6264, 0.8764, 0.2074], ["Si", 0.2486, 0.9986, 0.1667], ["Si", 0.2486, 0.4986, 0.1667], ["Si", 0.7486, 0.9986, 0.1667], ["Si", 0.7486, 0.4986, 0.1667], ["Ge", 0.0014, 0.2514, 0.1667], ["Ge", 0.0014, 0.7514, 0.1667], ["Ge", 0.5014, 0.2514, 0.1667], ["Ge", 0.5014, 0.7514, 0.1667], ["Ge", 0.1264, 0.1236, 0.125], ["Ge", 0.3736, 0.3764, 0.125], ["Ge", 0.1264, 0.6236, 0.125], ["Ge", 0.3736, 0.8764, 0.125], ["Ge", 0.6264, 0.1236, 0.125], ["Ge", 0.8736, 0.3764, 0.125], ["Ge", 0.6264, 0.6236, 0.125], ["Ge", 0.8736, 0.8764, 0.125], ["Ge", 0.999, 0.9985, 0.0821], ["Ge", 0.2484, 0.2507, 0.0804], ["Ge", 0.002, 0.4976, 0.0855], ["Ge", 0.2495, 0.7526, 0.0844], ["Ge", 0.4872, 0.0099, 0.082], ["Ge", 0.7535, 0.2547, 0.079], ["Ge", 0.5054, 0.4947, 0.0816], ["Ge", 0.7458, 0.755, 0.0834], ["Ge", 0.3537, 0.1199, 0.0328], ["Ge", 0.3718, 0.619, 0.042], ["Ge", 0.8688, 0.1136, 0.0337], ["Ge", 0.8842, 0.6302, 0.047], ["Si", 0.126, 0.3868, 0.0414], ["Si", 0.151, 0.9007, 0.0457], ["Si", 0.6472, 0.4007, 0.0375], ["Si", 0.6187, 0.8874, 0.0445], ["Si", 0.2792, 0.9842, 0.9788], ["Si", 0.2175, 0.5366, 0.002], ["Si", 0.7044, 0.0135, 0.9966], ["Si", 0.7689, 0.5474, 0.9968], ["Ge", 0.0143, 0.2516, 0.0002], ["Ge", 0.0298, 0.7553, 0.015], ["Ge", 0.5267, 0.248, 0.0061], ["Ge", 0.47, 0.7808, 0.0065], ["O", 0.6808, 0.6074, 0.8304], ["O", 0.5504, 0.1312, 0.5786], ["O", 0.6101, 0.892, 0.5101], ["P", 0.9707, 0.1881, 0.7211], ["O", 0.6267, 0.1098, 0.4345], ["O", 0.587, 0.9439, 0.8949], ["O", 0.5226, 0.3526, 0.5647], ["Be", 0.8043, 0.3667, 0.7362], ["O", 0.0127, 0.8845, 0.9032], ["P", 0.8628, 0.1859, 0.8878], ["O", 0.8025, 0.7211, 0.5948], ["O", 0.2236, 0.2828, 0.4627], ["O", 0.8619, 0.6868, 0.7833], ["P", 0.9734, 0.6921, 0.8079], ["P", 0.5003, 0.19, 0.724], ["Be", 0.7885, 0.4198, 0.9246], ["O", 0.6701, 0.8064, 0.7802], ["O", 0.7899, 0.0776, 0.8985], ["Be", 0.42, 0.8322, 0.7911], ["O", 0.4411, 0.7493, 0.5066], ["O", 0.5989, 0.4006, 0.845], ["Be", 0.2032, 0.7666, 0.7982], ["O", 0.0549, 0.6676, 0.9036], ["Be", 0.477, 0.9121, 0.8658], ["P", 0.6848, 0.6725, 0.5742], ["P", 0.3934, 0.4491, 0.9388], ["O", 0.9955, 0.1664, 0.8891], ["P", 0.3812, 0.9559, 0.7135], ["P", 0.8526, 0.3209, 0.8148], ["O", 0.0886, 0.9348, 0.5604], ["O", 0.2693, 0.7821, 0.4624], ["O", 0.8242, 0.4527, 0.9665], ["O", 0.4762, 0.3909, 0.9684], ["O", 0.5324, 0.4855, 0.7595], ["Be", 0.1612, 0.5345, 0.4789], ["O", 0.0763, 0.1561, 0.7485], ["O", 0.7149, 0.5063, 0.8977], ["P", 0.2752, 0.3426, 0.6101], ["P", 0.4701, 0.2269, 0.5665], ["Be", 0.305, 0.8458, 0.6362], ["O", 0.4561, 0.7563, 0.8778], ["O", 0.2915, 0.8638, 0.8054], ["Be", 0.346, 0.0909, 0.5148], ["P", 0.9605, 0.7615, 0.8942], ["O", 0.2721, 0.4842, 0.9588], ["O", 0.3944, 0.2645, 0.8386], ["O", 0.7244, 0.4668, 0.7212], ["O", 0.1226, 0.1199, 0.4285], ["P", 0.7253, 0.8201, 0.5044], ["P", 0.0709, 0.9525, 0.6074], ["O", 0.3594, 0.2343, 0.5985], ["O", 0.7136, 0.9115, 0.961], ["O", 0.7354, 0.9437, 0.8357], ["Be", 0.1937, 0.0891, 0.7594], ["O", 0.9301, 0.7523, 0.8487], ["P", 0.1483, 0.1703, 0.4718], ["O", 0.7737, 0.3118, 0.7794], ["O", 0.8623, 0.1094, 0.7319], ["O", 0.9528, 0.872, 0.6138], ["Be", 0.4411, 0.6941, 0.5876], ["O", 0.222, 0.0819, 0.4945], ["O", 0.2624, 0.5651, 0.5067], ["Be", 0.3648, 0.1881, 0.8015], ["P", 0.2685, 0.5367, 0.83], ["O", 0.5198, 0.9185, 0.8178], ["O", 0.171, 0.9027, 0.6305], ["O", 0.4841, 0.8989, 0.4505], ["Be", 0.9113, 0.1642, 0.4729], ["O", 0.0426, 0.0808, 0.6109], ["P", 0.6943, 0.4921, 0.8535], ["Be", 0.0756, 0.1883, 0.6399], ["Be", 0.4712, 0.5713, 0.7881], ["O", 0.403, 0.501, 0.8237], ["O", 0.5823, 0.7457, 0.5873], ["O", 0.0313, 0.1996, 0.4916], ["O", 0.9993, 0.7305, 0.5589], ["O", 0.45, 0.1986, 0.7657], ["O", 0.5043, 0.7789, 0.9488], ["O", 0.2481, 0.5717, 0.873], ["O", 0.2598, 0.1001, 0.8006], ["O", 0.2673, 0.008, 0.73], ["O", 0.4688, 0.702, 0.7843], ["Be", 0.1107, 0.1894, 0.914], ["O", 0.9894, 0.6492, 0.6306], ["Be", 0.036, 0.9043, 0.9482], ["O", 0.0893, 0.2374, 0.9568], ["O", 0.7502, 0.7861, 0.4611], ["O", 0.6695, 0.5405, 0.5759], ["O", 0.4381, 0.2753, 0.6966], ["O", 0.3421, 0.4134, 0.6416], ["O", 0.9467, 0.8277, 0.9754], ["Be", 0.4673, 0.3785, 0.8355], ["O", 0.2891, 0.7233, 0.928], ["O", 0.841, 0.7435, 0.9141], ["O", 0.4071, 0.9701, 0.5172], ["Be", 0.3163, 0.0616, 0.9018], ["O", 0.1972, 0.4243, 0.8203], ["O", 0.9847, 0.332, 0.8095], ["O", 0.6639, 0.0263, 0.7712], ["O", 0.6216, 0.1282, 0.9849], ["O", 0.7311, 0.676, 0.9797], ["O", 0.5298, 0.4872, 0.6844], ["O", 0.9222, 0.0209, 0.4596], ["O", 0.2367, 0.1771, 0.8959], ["P", 0.093, 0.8145, 0.5361], ["O", 0.3378, 0.8629, 0.9978], ["Be", 0.3205, 0.2681, 0.8769], ["O", 0.818, 0.4356, 0.8391], ["O", 0.2134, 0.7648, 0.536], ["P", 0.6002, 0.5237, 0.7211], ["Be", 0.5451, 0.7498, 0.7493], ["P", 0.9413, 0.7334, 0.6026], ["Be", 0.2932, 0.9884, 0.8252], ["Be", 0.6012, 0.8844, 0.9339], ["O", 0.4036, 0.4047, 0.4328], ["O", 0.4734, 0.0607, 0.7062], ["Be", 0.7289, 0.1124, 0.742], ["O", 0.1206, 0.6369, 0.9908], ["O", 0.9286, 0.3191, 0.7245], ["O", 0.4003, 0.2065, 0.5271], ["O", 0.3582, 0.9895, 0.8663], ["O", 0.3514, 0.7622, 0.6081], ["P", 0.4199, 0.7109, 0.9174], ["O", 0.0673, 0.7759, 0.792], ["Be", 0.0644, 0.4414, 0.8129], ["O", 0.1548, 0.6005, 0.4317], ["O", 0.0174, 0.5681, 0.8169], ["O", 0.8245, 0.2943, 0.911], ["O", 0.7167, 0.7007, 0.5278], ["Be", 0.2994, 0.7052, 0.5012], ["O", 0.3702, 0.3776, 0.9023], ["O", 0.8257, 0.2106, 0.8421], ["O", 0.6359, 0.1988, 0.7226], ["O", 0.0394, 0.4686, 0.4717], ["O", 0.5958, 0.6078, 0.4337], ["Be", 0.5362, 0.4841, 0.5694], ["O", 0.3615, 0.0319, 0.9437], ["O", 0.038, 0.843, 0.4962], ["Be", 0.9303, 0.9239, 0.4914], ["O", 0.8214, 0.249, 0.4566], ["Be", 0.7337, 0.694, 0.7981], ["O", 0.6105, 0.6605, 0.722], ["Be", 0.3129, 0.5176, 0.5486], ["Be", 0.705, 0.9889, 0.8774], ["P", 0.4724, 0.8747, 0.496], ["O", 0.1627, 0.2847, 0.6264], ["Be", 0.8115, 0.7776, 0.959], ["O", 0.432, 0.5705, 0.5656], ["Be", 0.1904, 0.6549, 0.9031], ["O", 0.4491, 0.8718, 0.743], ["O", 0.1436, 0.972, 0.9632], ["P", 0.6503, 0.9281, 0.801], ["O", 0.0105, 0.1685, 0.6784], ["O", 0.4543, 0.5733, 0.9256], ["Be", 0.4369, 0.393, 0.6737], ["O", 0.2458, 0.6372, 0.8018], ["O", 0.3647, 0.8935, 0.6749], ["O", 0.2496, 0.4177, 0.5734], ["O", 0.8246, 0.8978, 0.5192]]}, "definitions": "The barrier for holes is the channel's valence edge less the insulator's, and that for electrons is the insulator's conduction edge less the channel's. By our own rule, the glass's valence edge passes over one filled level for every 20 anions, which in oxides usually puts it 0.2 to 0.7 eV under the highest, and with nitrogen can put it further. Its conduction edge passes over up to as many empty levels that are spread over fewer than ten atoms.", "run_times": ["r²SCAN and HSE06 on the channel's crystal in our DFT code (8 atoms): 227 s on 16 vCPUs (AMD EPYC).", "melt, quench and vibrations of the glass with PET-MAD, 6 runs (130 atoms): 2,276 to 2,643 s each on 4 vCPUs (Intel Xeon).", "r²SCAN relaxation of the glass in our DFT code, 6 runs (130 atoms): 268 to 477 s each on 16 vCPUs (Intel Xeon).", "levels of the glass in our DFT code, once with HSE06 and twice with dielectric-dependent PBE0, 6 runs (130 atoms): 238 to 381 s each on 16 vCPUs (AMD EPYC, Intel Xeon).", "melt and quench of the insulator on the channel with PET-MAD, 10 runs (247 atoms): 961 to 1,421 s each on 16 vCPUs (AMD EPYC, Intel Xeon).", "r²SCAN relaxation of the stack in our DFT code, 10 runs (247 atoms): 267 to 644 s each on 16 vCPUs (Intel Xeon)."]}